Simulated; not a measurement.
{"material": "amorphous Hf₀.₆Si₀.₄O₂ on Si", "family": "amorphous insulators on silicon, germanium and other cubic channels", "design": {"channel": "Si", "host": "Hf", "guest": "Si", "share": 0.4, "nitrogen": 0}, "what": "one cell of amorphous Hf₀.₆Si₀.₄O₂", "formula": "Hf21O70Si14", "method": "Quenched from the melt with the learned potential PET-MAD, which also gave the vibrations, and relaxed with its cell in r²SCAN (our DFT code). The gap with vibrations is from one snapshot, so its difference from the gap at rest is noisy. A gap is at Γ. It passes over one filled level for every 20 anions, and up to as many empty ones that are spread over fewer than ten atoms. The optical permittivity is from r²SCAN in VASP.", "check_against_measurements": {"summary": "This method failed its check, against internal photoemission from one group on 12 channels and photoemission from seven groups on silicon. Between channels, a change in the insulator's conduction edge over the channel's valence edge was 0.68 eV off (root mean square), where 0.5 was allowed and predicting no change gives 0.70. A change of insulator was 0.69 eV off for electrons, against 0.64, and 0.87 for holes, against 0.92. Without silica, both were about twice as far off as predicting no change. Against internal photoemission, the conduction edges of insulators other than silica lay 0.5 eV too low on silicon, on average, and 0.5 eV too high on germanium. Barriers for holes were 0.7 eV too high on average, and Al₂O₃'s and HfO₂'s on silicon 0.9 to 2.3 eV too high. Nine of the alloy channels weren't compared, SiGe among them. The channel's gap, which the barrier for electrons subtracts, is unchecked, as are the density, the permittivity and the bonds.", "properties": {}}, "caveats": ["By our own rule, a cell is partly crystallised if its cations' strongest Bragg peak is over half a perfect crystal's. Glassy ones have 0.15 to 0.4 of it, and some lie between.", "The hybrid's gaps of these glasses can miss those of real films by about 2 eV either way. Silica's is 9.9 eV against a measured 8.9 (Afanas'ev and Stesmans, 2000)."], "quench_ps": 14.1, "partly_crystallised": false, "density_g_cm3": 5.302, "optical_permittivity_zz": 2.909, "gap_ev": {"r2scan": 4.88, "hse06": 5.983, "dielectric_dependent_pbe0": 7.649, "dielectric_dependent_pbe0_with_vibrations": 7.41}, "cations": {"Hf": {"anions_around": 5.667, "median_bond_angstrom": 2.054}, "Si": {"anions_around": 4.0, "median_bond_angstrom": 1.629}}, "largest_force_left_ev_angstrom": 0.055, "structure_from_learned_potential": {"lattice_angstrom": [[11.782, 0.0, 0.0], [0.0, 11.782, 0.0], [0.0, 0.0, 11.782]], "sites_fractional": [["Hf", 0.0892, 0.1335, 0.9145], ["O", 0.7428, 0.5607, 0.6824], ["O", 0.3734, 0.1646, 0.093], ["Hf", 0.0657, 0.2871, 0.6131], ["O", 0.4061, 0.0445, 0.618], ["O", 0.551, 0.8698, 0.0095], ["O", 0.3818, 0.7018, 0.4472], ["O", 0.2784, 0.1491, 0.8862], ["O", 0.809, 0.0275, 0.7253], ["O", 0.7336, 0.9185, 0.5687], ["O", 0.473, 0.2536, 0.9041], ["O", 0.3583, 0.2613, 0.6876], ["O", 0.3106, 0.8791, 0.8755], ["O", 0.1673, 0.2934, 0.4679], ["Si", 0.0267, 0.4011, 0.8213], ["Hf", 0.0958, 0.1305, 0.3852], ["Si", 0.3578, 0.2284, 0.9709], ["O", 0.2967, 0.4748, 0.4187], ["Hf", 0.8414, 0.2647, 0.4587], ["Si", 0.7367, 0.1697, 0.0383], ["O", 0.1975, 0.9471, 0.7014], ["Hf", 0.1384, 0.3394, 0.0961], ["Hf", 0.3818, 0.8552, 0.0207], ["O", 0.743, 0.1265, 0.4127], ["O", 0.7851, 0.3288, 0.2587], ["O", 0.5554, 0.2303, 0.5571], ["O", 0.7884, 0.2148, 0.6098], ["Si", 0.5124, 0.3048, 0.4535], ["O", 0.6444, 0.2017, 0.1454], ["O", 0.0816, 0.5589, 0.3563], ["O", 0.7543, 0.8235, 0.0343], ["O", 0.6552, 0.9514, 0.2001], ["Hf", 0.2802, 0.1139, 0.7056], ["Hf", 0.6637, 0.6948, 0.9717], ["O", 0.314, 0.9095, 0.4102], ["Si", 0.6083, 0.564, 0.7245], ["O", 0.3166, 0.9556, 0.1371], ["O", 0.4464, 0.0741, 0.279], ["O", 0.2222, 0.3567, 0.2595], ["Si", 0.2673, 0.3421, 0.3888], ["Hf", 0.8696, 0.6364, 0.7675], ["O", 0.9579, 0.2147, 0.3109], ["Hf", 0.155, 0.5997, 0.7483], ["Hf", 0.6168, 0.0711, 0.3081], ["Si", 0.5416, 0.5496, 0.2066], ["Si", 0.9009, 0.2718, 0.199], ["O", 0.9285, 0.1319, 0.8906], ["Hf", 0.3761, 0.0548, 0.4545], ["O", 0.1299, 0.7587, 0.8006], ["O", 0.9624, 0.9033, 0.6112], ["Si", 0.6509, 0.3151, 0.2261], ["Si", 0.6692, 0.9241, 0.0658], ["Hf", 0.3987, 0.5664, 0.5338], ["Hf", 0.5162, 0.274, 0.7411], ["O", 0.9581, 0.3952, 0.5156], ["O", 0.5789, 0.2653, 0.3346], ["O", 0.208, 0.0835, 0.5275], ["O", 0.5957, 0.5848, 0.328], ["O", 0.242, 0.7253, 0.285], ["O", 0.3801, 0.2626, 0.4201], ["O", 0.5538, 0.0231, 0.4554], ["O", 0.5788, 0.6472, 0.8285], ["O", 0.2838, 0.5861, 0.6445], ["O", 0.9984, 0.5341, 0.844], ["O", 0.9329, 0.3237, 0.7523], ["O", 0.0027, 0.6199, 0.6403], ["O", 0.4034, 0.5358, 0.1987], ["O", 0.5925, 0.4226, 0.1738], ["Si", 0.1818, 0.883, 0.8244], ["O", 0.8272, 0.795, 0.7442], ["O", 0.3027, 0.3519, 0.0105], ["O", 0.7296, 0.3951, 0.4654], ["O", 0.0773, 0.3334, 0.9284], ["O", 0.1685, 0.7712, 0.4967], ["O", 0.7947, 0.6161, 0.9153], ["O", 0.9809, 0.3681, 0.1499], ["O", 0.5883, 0.6244, 0.1018], ["O", 0.3599, 0.6964, 0.0368], ["O", 0.5566, 0.6099, 0.6008], ["O", 0.6315, 0.1492, 0.742], ["O", 0.1842, 0.5232, 0.1109], ["O", 0.2507, 0.5517, 0.8757], ["O", 0.2417, 0.1163, 0.2894], ["Hf", 0.9759, 0.5598, 0.4842], ["Hf", 0.1109, 0.9213, 0.5472], ["O", 0.9854, 0.1713, 0.5198], ["O", 0.1168, 0.1761, 0.7331], ["O", 0.1216, 0.4184, 0.7171], ["O", 0.1094, 0.9666, 0.9044], ["Hf", 0.2257, 0.5599, 0.2738], ["O", 0.8548, 0.1776, 0.111], ["Hf", 0.6765, 0.5479, 0.4726], ["Hf", 0.8115, 0.1879, 0.7879], ["Si", 0.3358, 0.0786, 0.1936], ["Hf", 0.3229, 0.5352, 0.0183], ["O", 0.5623, 0.4361, 0.7414], ["O", 0.5086, 0.4372, 0.479], ["O", 0.8262, 0.6165, 0.4479], ["O", 0.7335, 0.251, 0.9308], ["Hf", 0.6747, 0.0802, 0.5833], ["O", 0.0578, 0.9753, 0.396], ["O", 0.1261, 0.1765, 0.0766], ["Si", 0.8345, 0.9067, 0.6624], ["Si", 0.2745, 0.7788, 0.407], ["O", 0.702, 0.0424, 0.0038]]}, "structure_after_r2scan": {"lattice_angstrom": [[11.876, 0.072, -0.035], [0.072, 11.911, -0.296], [-0.035, -0.296, 11.658]], "sites_fractional": [["Hf", 0.1012, 0.1408, 0.911], ["O", 0.7341, 0.5643, 0.6758], ["O", 0.3759, 0.1739, 0.0933], ["Hf", 0.0683, 0.2888, 0.6149], ["O", 0.4117, 0.046, 0.6078], ["O", 0.5569, 0.8605, 0.0054], ["O", 0.3491, 0.6779, 0.4202], ["O", 0.2888, 0.1526, 0.8826], ["O", 0.8336, 0.0213, 0.768], ["O", 0.7304, 0.9349, 0.5947], ["O", 0.4784, 0.2615, 0.9088], ["O", 0.3648, 0.2617, 0.6921], ["O", 0.3127, 0.8725, 0.8666], ["O", 0.1677, 0.2892, 0.4673], ["Si", 0.028, 0.4101, 0.8231], ["Hf", 0.0956, 0.1297, 0.379], ["Si", 0.3626, 0.2362, 0.9721], ["O", 0.296, 0.4662, 0.4261], ["Hf", 0.8408, 0.2556, 0.4654], ["Si", 0.7371, 0.1581, 0.0396], ["O", 0.1998, 0.9542, 0.6984], ["Hf", 0.1354, 0.3497, 0.0996], ["Hf", 0.3878, 0.8505, 0.0105], ["O", 0.7391, 0.126, 0.4081], ["O", 0.7801, 0.3278, 0.2565], ["O", 0.5538, 0.2352, 0.5573], ["O", 0.793, 0.1978, 0.6135], ["Si", 0.5077, 0.3046, 0.4539], ["O", 0.6428, 0.1933, 0.1453], ["O", 0.0902, 0.5559, 0.3694], ["O", 0.7585, 0.8125, 0.0355], ["O", 0.6583, 0.9475, 0.1972], ["Hf", 0.2876, 0.1163, 0.6996], ["Hf", 0.6621, 0.6856, 0.9793], ["O", 0.3329, 0.8986, 0.3917], ["Si", 0.6019, 0.569, 0.7251], ["O", 0.3214, 0.9623, 0.1189], ["O", 0.4466, 0.0751, 0.2703], ["O", 0.2216, 0.3517, 0.2591], ["Si", 0.2653, 0.3375, 0.3884], ["Hf", 0.8649, 0.6357, 0.7656], ["O", 0.9541, 0.2134, 0.3133], ["Hf", 0.1529, 0.6048, 0.7494], ["Hf", 0.6157, 0.0729, 0.2998], ["Si", 0.5407, 0.5434, 0.2105], ["Si", 0.8971, 0.268, 0.2011], ["O", 0.9433, 0.1612, 0.9005], ["Hf", 0.375, 0.0493, 0.4415], ["O", 0.1284, 0.7671, 0.7909], ["O", 0.9551, 0.9055, 0.6122], ["Si", 0.6471, 0.3111, 0.2258], ["Si", 0.6745, 0.9158, 0.062], ["Hf", 0.3941, 0.5689, 0.5312], ["Hf", 0.5203, 0.2796, 0.7454], ["O", 0.9569, 0.3882, 0.5158], ["O", 0.5765, 0.2654, 0.3344], ["O", 0.212, 0.0813, 0.5204], ["O", 0.5912, 0.5751, 0.337], ["O", 0.2149, 0.7322, 0.2728], ["O", 0.3787, 0.2597, 0.4184], ["O", 0.5526, 0.0236, 0.4443], ["O", 0.5738, 0.6538, 0.8324], ["O", 0.2839, 0.5911, 0.6469], ["O", 0.9963, 0.5427, 0.8443], ["O", 0.9376, 0.3283, 0.7517], ["O", 0.9982, 0.6151, 0.6391], ["O", 0.4029, 0.5382, 0.201], ["O", 0.5852, 0.414, 0.1736], ["Si", 0.1844, 0.8882, 0.8181], ["O", 0.8279, 0.793, 0.7455], ["O", 0.3039, 0.3586, 0.0104], ["O", 0.7287, 0.3849, 0.4753], ["O", 0.0826, 0.3499, 0.9303], ["O", 0.1703, 0.7934, 0.4946], ["O", 0.7869, 0.606, 0.9087], ["O", 0.9769, 0.361, 0.1547], ["O", 0.5925, 0.615, 0.1095], ["O", 0.3666, 0.697, 0.0396], ["O", 0.5471, 0.614, 0.6036], ["O", 0.6319, 0.1506, 0.7394], ["O", 0.1855, 0.5266, 0.123], ["O", 0.2388, 0.5617, 0.8835], ["O", 0.2436, 0.1117, 0.2853], ["Hf", 0.9718, 0.5489, 0.4829], ["Hf", 0.0999, 0.9351, 0.5482], ["O", 0.9908, 0.1674, 0.521], ["O", 0.1255, 0.1807, 0.7301], ["O", 0.1226, 0.4235, 0.718], ["O", 0.1147, 0.9748, 0.9019], ["Hf", 0.2337, 0.5677, 0.2879], ["O", 0.8533, 0.1679, 0.1146], ["Hf", 0.6766, 0.5377, 0.4811], ["Hf", 0.8201, 0.1846, 0.7928], ["Si", 0.3372, 0.0835, 0.1839], ["Hf", 0.3169, 0.5387, 0.0237], ["O", 0.5621, 0.4418, 0.7433], ["O", 0.5056, 0.4358, 0.4844], ["O", 0.822, 0.6013, 0.4451], ["O", 0.7312, 0.2385, 0.9354], ["Hf", 0.6605, 0.0847, 0.577], ["O", 0.0579, 0.9776, 0.3899], ["O", 0.1383, 0.1874, 0.0737], ["Si", 0.836, 0.912, 0.6811], ["Si", 0.2631, 0.7845, 0.3931], ["O", 0.7068, 0.0304, 0.0016]]}, "run_times": ["r²SCAN and HSE06 on the channel's crystal in our DFT code (8 atoms): 26 s on 16 vCPUs (Intel Xeon).", "melt, quench and vibrations of the glass with PET-MAD, 6 runs (105 atoms): 1,187 to 1,259 s each on 4 vCPUs (Intel Xeon).", "r²SCAN relaxation of the glass in our DFT code, 6 runs (105 atoms): 178 to 429 s each on 16 vCPUs (AMD EPYC, Intel Xeon).", "levels of the glass in our DFT code, once with HSE06 and twice with dielectric-dependent PBE0, 6 runs (105 atoms): 356 to 573 s each on 16 vCPUs (AMD EPYC, Intel Xeon).", "melt and quench of the insulator on the channel with PET-MAD, 10 runs (224 atoms): 800 to 2,045 s each on 16 vCPUs (AMD EPYC, Intel Xeon).", "r²SCAN relaxation of the stack in our DFT code, 10 runs (224 atoms): 134 to 281 s each on 16 vCPUs (AMD EPYC, Intel Xeon)."]}